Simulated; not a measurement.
{"formula": "Ti3PdZn4", "space_group": "Pmmn", "property": "relaxed structure and formation energy", "method": {"name": "r²SCAN", "program": "dft", "known_error": "On alloys and other crystals with few anions or none in our tests, it missed measured formation enthalpies by 0.05 eV per atom and volumes by 1.5% on average. Its competing phases and elements may have used any of our builds. Put on one zero, their energies agreed within 0.13 meV per atom in nine of ten, but about one magnetic run in fifty ended in another state."}, "notes": ["The hull is built from a list of measured and predicted phases of these elements, in the same method. Most of those were relaxed by a learned potential and then loosely by DFT, which in a few left the potential's cell as it was.", "In our tests the cohesive energies of 22 transition metals missed by 0.4 eV per atom on average, and a compound carries its elements' errors in proportion.", "The states at the Fermi level are averaged over about 0.1 eV.", "A label such as Ti1 counts that element's sites, in the structure's order.", "The formation energy is relative to ω-Ti (lower in r²SCAN than its usual form), fcc Pd (ferromagnetic in r²SCAN, unlike the real metal; the moments lower that metal by about 10 meV per Pd atom) and hcp Zn.", "Our list of phases has no other structure of this formula, so none was compared.", "r²SCAN can give a metal moments that are too large, or that the real one lacks, and can choose the wrong order."], "caution": "Some of these results are doubtful; see the notes after them.", "values": {"formation_energy_eV_per_atom": -0.274, "energy_above_hull_meV_per_atom": 97, "cohesive_energy_eV_per_atom": 3.28, "band_gap_eV": 0.0, "states_at_fermi_level_per_eV_per_atom": 0.5, "unenhanced_sommerfeld_coefficient_mJ_per_K2_per_mol_of_atoms": 1.18, "density_g_per_cm3": 7.07, "volume_Å3_per_atom": 15.01, "magnetic_order": "antiferromagnetic", "kind_of_order_is_decided_in_this_method": false, "net_moment_μB_per_formula_unit": 0.0, "dimensions_of_bonding": 3, "is_polar": false, "nearest_neighbours_Å": {"Zn–Zn": 2.55, "Pd–Zn": 2.58, "Ti–Pd": 2.69, "Ti–Zn": 2.69}, "neighbours": {"Ti1": "6 Zn (2 at 2.73 and 4 at 2.75 Å), 6 Ti (2 at 2.75 and 4 at 3.06 Å) and 1 Pd at 3.14 Å", "Ti2": "1 Pd at 2.69 Å, 7 Zn at 2.69 to 3.12 Å and 5 Ti (3 at 2.75 and 2 at 3.06 Å)", "Pd": "10 Zn (2 at 2.58, 4 at 2.68 and 4 at 3.03 Å) and 3 Ti (2 at 2.69 and 1 at 3.14 Å)", "Zn1": "3 Zn (2 at 2.67 and 1 at 3.02 Å), 2 Pd at 2.68 Å and 8 Ti (2 at 2.75, 2 at 2.76 and 4 at 3.05 Å)", "Zn2": "7 Zn (2 at 2.55, 1 at 3.02 and 4 at 3.08 Å), 2 Pd at 2.58 Å and 4 Ti (2 at 2.75 and 2 at 2.76 Å)", "Zn3": "6 Zn (4 at 2.55 to 2.67 and 2 at 3.08 Å), 3 Pd (1 at 2.68 and 2 at 3.03 Å) and 4 Ti (2 at 2.69, 1 at 2.73 and 1 at 3.12 Å)"}, "lowest_mixture_of_other_formulas": [{"formula": "TiZn2", "space_group": "P6_3/mmc", "share_of_atoms": 0.375, "formation_energy_eV_per_atom": -0.29, "structure_is_from": "the Materials Project"}, {"formula": "TiPdZn", "space_group": "P6_3/mmc", "share_of_atoms": 0.375, "formation_energy_eV_per_atom": -0.524, "structure_is_by_analogy": true}, {"formula": "TiZn", "space_group": "P4/mmm", "share_of_atoms": 0.25, "formation_energy_eV_per_atom": -0.263, "structure_is_by_analogy": true}], "energy_above_that_mixture_meV_per_atom": 97}, "structure": {"origin_choice": 2, "cell": {"a": 4.309, "b": 8.661, "c": 6.437}, "sites": [["Ti", "2a", 0.25, 0.25, 0.1327], ["Ti", "4e", 0.25, 0.0003, 0.8676], ["Pd", "2a", 0.25, 0.25, 0.6199], ["Zn", "2b", 0.25, 0.75, 0.1333], ["Zn", "2b", 0.25, 0.75, 0.6019], ["Zn", "4e", 0.25, 0.5046, 0.3832]], "relaxed_in": "r²SCAN", "before_relaxation": {"source": "a calculated one from the Alexandria database", "space_group": "Pmmn", "origin_choice": 2, "cell": {"a": 4.32, "b": 8.665, "c": 6.558}, "sites": [["Ti", "2a", 0.25, 0.25, 0.1279], ["Ti", "4e", 0.25, 0.0006, 0.8671], ["Pd", "2a", 0.25, 0.25, 0.6196], ["Zn", "2b", 0.25, 0.75, 0.1312], ["Zn", "2b", 0.25, 0.75, 0.6061], ["Zn", "4e", 0.25, 0.5043, 0.3819]]}}, "notes_on_the_results": {"notes": ["DFT reaches this structure both by itself and after a learned potential has taken the relaxation's first steps. No distortion of lower symmetry was looked for, except any that an order of spins or orbitals brings, so the crystal may be unstable against one.", "The magnetic order is undecided, since the lowest states are too close to rank with confidence."]}, "run_times": {"relaxation_and_ground_state": ["The learned potential PET-MAD, first guess at the structure, which DFT may not use (16 atoms): 22 s on 4 vCPUs (AMD EPYC).", "r²SCAN single point, 2 runs (16 atoms, spin-polarised): 64 s (40 k-points) and 5.9 min (54 k-points) on 4 vCPUs (Intel Xeon).", "r²SCAN single point, 3 runs (16 atoms, 140 k-points, spin-polarised, light settings): 75 s to 4.4 min each on 16 vCPUs (Intel Xeon), summing to 8.2 min.", "r²SCAN relaxation, 5 runs (spin-polarised): from 23 s (16 atoms, 60 k-points, 5 steps) to 3.3 min (32 atoms, 72 k-points, 6 steps) on 16 vCPUs (Intel Xeon), summing to 6.8 min.", "r²SCAN single point (16 atoms, 140 k-points, light settings): 21 s on 4 vCPUs (Intel Xeon).", "r²SCAN single point, 31 runs (spin-polarised): from 14 s (16 atoms, 140 k-points, light settings) to 1.7 min (16 atoms, 384 k-points) on 16 vCPUs (Intel Xeon), summing to 23 min.", "r²SCAN single point with band energies (32 atoms, 192 k-points, bands at 108 k-points, spin-polarised): 3.5 min on 16 vCPUs (Intel Xeon).", "Together these used 11 vCPU-hours."]}}